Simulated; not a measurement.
{"formula": "Cs2O", "space_group": "R-3m", "property": "quasiparticle band gap", "method": {"name": "G₀W₀ from r²SCAN, without phonons or spin–orbit coupling, but for the values that name the coupling", "program": "dft", "known_error": "In our tests on 25 oxides such as SnO₂, CaO and LaAlO₃, G₀W₀ from r²SCAN missed 12 measured band gaps by 0.4 eV on average, either way, and lay 0.3 above 13 edges of absorption."}, "notes": ["For the gap with spin–orbit coupling, each band edge is moved as the coupling moves it in r²SCAN.", "The DFT code gives the quasiparticle levels, and our own scripts extrapolate them in plane waves and k-points and interpolate them onto a denser mesh of k-points.", "Coordinates of k are in the reciprocal axes of the conventional cell."], "structure": {"cell": {"a": 4.132, "c": 19.421}, "sites": [["Cs", "6c", 0, 0, 0.2553], ["O", "3a", 0, 0, 0]], "relaxed_in": "r²SCAN+rVV10", "starting_structure": "a measured one from the Crystallography Open Database"}, "values": {"band_gap_eV": 2.45, "gap_type": "indirect", "valence_top_at": "zone-boundary point k = (0.5, 0, 0.5)", "conduction_bottom_at": "Γ", "least_direct_gap_eV": 2.99, "least_direct_gap_at": "Γ", "numerical_error_eV": 0.08, "quasiparticle_weight_at_valence_top": 0.69, "quasiparticle_weight_at_conduction_bottom": 0.82, "gap_between_the_same_states_in_r²SCAN_eV": 1.65, "gap_between_the_same_states_with_bare_exchange_eV": 9.3, "band_gap_with_spin_orbit_eV": 2.44, "least_direct_gap_with_spin_orbit_eV": 2.97}, "measured": ["The measured band gap is 1.65 eV, an indirect gap, at 4.2 K, by optical absorption, taken here to be of the form with space group R-3m (Gemming et al., Journal of Solid State Chemistry, 2005).", "The measured least direct gap is 2.2 eV, at 4.2 K, by optical absorption (Gemming et al., Journal of Solid State Chemistry, 2005).", "A measured gap includes the effects of vibrations and of spin–orbit coupling, which usually narrow it, and an optical one is lower again by the exciton's binding. Where the gap is indirect, a value that isn't said to be direct or indirect may be the lowest direct gap.", "Measured: band gap 2.0 eV (n-type).", "Measured: band gap 2.0 eV."], "ground_state": {"method": "r²SCAN+rVV10", "program": "dft", "energy_above_hull_meV_per_atom": 0, "band_gap_eV": 1.57, "magnetic_order": "none"}, "notes_on_the_results": {"notes": ["G₀W₀ starts from r²SCAN without rVV10, whose gap on this structure is 1.65 eV.", "On 128 k-points, with the screening and the empty bands cut off at 100 eV, G₀W₀'s gap is an unconverged 1.93 eV. Extrapolating the mesh, from 32 and 128 points, changes that by +0.02 eV. Extrapolating the basis, by runs with harder PAW files and cutoffs of up to 400 eV on a coarser mesh, and by a remainder that is fitted to higher cutoffs in small cells, changes it by +0.50 eV. The numerical error is about ±0.08 eV, mostly from the basis.", "Spin–orbit coupling changes r²SCAN's gap by under 0.02 eV."]}, "run_times": {"this_property": ["G₀W₀@r²SCAN quasiparticle energies with their ground state, 6 runs (3 atoms): from 6 s (4 k-points, 229 bands, 100 eV screening cutoff) to 42 s (4 k-points, 1,751 bands, 400 eV screening cutoff) on 4 vCPUs (Intel Xeon), summing to 1.9 min.", "r²SCAN+rVV10 single point with band energies, 2 runs (3 atoms, 108 k-points): 6 s (bands at 1 k-point) and 7 s (bands at 16 k-points) on 4 vCPUs (Intel Xeon).", "r²SCAN single point, 2 runs (3 atoms): 4 s (108 k-points) and 6 s (500 k-points) on 4 vCPUs (AMD EPYC).", "r²SCAN single point with band energies, 3 runs (3 atoms, 108 k-points): from 4 s (bands at 11 k-points) to 5 s (bands at 19 k-points) on 4 vCPUs (AMD EPYC), summing to 14 s.", "r²SCAN+SOC single point with band energies (3 atoms, 108 k-points, with a search for the band edges over many further k-points): 18 s on 4 vCPUs (Intel Xeon).", "r²SCAN single point with band energies (3 atoms, 108 k-points, bands at 1 k-point): 4 s on 4 vCPUs (Intel Xeon).", "Together these used 12 vCPU-minutes."]}}